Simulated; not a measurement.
{"material": "amorphous Ge₀.₉Al₀.₁O₁.₉₅ on InAs", "family": "amorphous insulators on silicon, germanium and other cubic channels", "design": {"channel": "InAs", "host": "Ge", "guest": "Al", "share": 0.1, "nitrogen": 0}, "what": "one periodic stack of amorphous Ge₀.₉Al₀.₁O₁.₉₅ and InAs(001), with two interfaces", "formula": "Al6In48As40Ge52O125", "method": "A stack is periodic, with two abrupt interfaces on InAs(001), and has no native oxide, interlayer, hydrogen or fixed charge. Both of the channel's faces end in In. The insulator has just enough extra anions to take the electrons of the faces' cut bonds. The insulator was melted and quenched between the faces by the learned potential PET-MAD, with every mass set to 25 u, under restraints that keep the channel whole, its back bonds free of anions, the anions apart and the film unpolarised. Then r²SCAN relaxed it for up to about eight steps at one k-point, with the channel's inner planes held, and lined up the two sides by the potentials at their atoms. The insulator's edges are medians over 6 cells of the glass alone, which PET-MAD quenched and r²SCAN relaxed. They are from PBE0 with 1/ε∞ of exact exchange, in one snapshot of PET-MAD's zero-point and 300 K vibrations. The channel's edges are HSE06's at r²SCAN's lattice, with the valence edge raised as spin–orbit coupling raises r²SCAN's. The code is our DFT code, but for the channel's lattice and spin–orbit shift and the glass's ε∞, which are VASP's.", "check_against_measurements": {"summary": "This method failed its check, against internal photoemission from one group on 12 channels and photoemission from seven groups on silicon. Between channels, a change in the insulator's conduction edge over the channel's valence edge was 0.68 eV off (root mean square), where 0.5 was allowed and predicting no change gives 0.70. A change of insulator was 0.69 eV off for electrons, against 0.64, and 0.87 for holes, against 0.92. Without silica, both were about twice as far off as predicting no change. Against internal photoemission, the conduction edges of insulators other than silica lay 0.5 eV too low on silicon, on average, and 0.5 eV too high on germanium. Barriers for holes were 0.7 eV too high on average, and Al₂O₃'s and HfO₂'s on silicon 0.9 to 2.3 eV too high. Nine of the alloy channels weren't compared, SiGe among them. The channel's gap, which the barrier for electrons subtracts, is unchecked, as are the density, the permittivity and the bonds.", "properties": {}}, "caveats": ["The potential feels no long-range field, and it sets where the ions near the interface end up, and so the interface's dipole. Melting eight pairs again in r²SCAN moved their mean barriers by up to 0.7 eV, and the standard errors leave that out.", "A stack has a gap if r²SCAN gives it over 0.3 eV at its one k-point. The others are averaged in, and the mean is unsound if they are the majority.", "By our own rule, a cell is partly crystallised if its cations' strongest Bragg peak is over half a perfect crystal's. Glassy ones have 0.15 to 0.4 of it, and some lie between.", "The hybrid's gaps of these glasses can miss those of real films by about 2 eV either way. Silica's is 9.9 eV against a measured 8.9 (Afanas'ev and Stesmans, 2000)."], "this_stack": {"electron_barrier_ev": 2.456, "hole_barrier_ev": 4.064, "r2scan_gap_at_one_k_point_ev": 1.237}, "mean_of_all_stacks": {"electron_barrier_ev": 2.31, "hole_barrier_ev": 4.208, "percent_with_a_gap": 80.0}, "partly_crystallised": false, "strongest_bragg_peak_of_the_cations": 0.22, "mean_atom_of_the_channel_faces": {"bonds_to_insulator_anions": 2.375, "bonds_to_insulator_cations": 0.188, "bonds_along_the_face": 0.0, "share_with_under_four_bonds": 0.062}, "largest_force_left_ev_angstrom": 0.115, "quench_ps": 14.4, "structure_from_learned_potential": {"lattice_angstrom": [[12.219, 0.0, 0.0], [0.0, 12.219, 0.0], [0.0, 0.0, 35.222]], "sites_fractional": [["In", 0.0126, 0.0154, 0.4357], ["In", 0.2007, 0.2786, 0.4541], ["In", 0.0122, 0.5272, 0.4326], ["In", 0.2709, 0.7837, 0.431], ["In", 0.477, 0.9979, 0.4139], ["In", 0.7626, 0.2734, 0.4333], ["In", 0.4829, 0.461, 0.4318], ["In", 0.7821, 0.77, 0.4321], ["As", 0.1212, 0.3769, 0.3934], ["As", 0.3566, 0.1523, 0.3892], ["As", 0.1303, 0.8892, 0.3891], ["As", 0.3827, 0.627, 0.3947], ["As", 0.6255, 0.3719, 0.3856], ["As", 0.8769, 0.1328, 0.3924], ["As", 0.6334, 0.8763, 0.3899], ["As", 0.8876, 0.6378, 0.3856], ["In", 0.0009, 0.2519, 0.3475], ["In", 0.2584, 0.0093, 0.3454], ["In", 0.0102, 0.76, 0.3449], ["In", 0.2515, 0.5031, 0.3494], ["In", 0.4979, 0.248, 0.345], ["In", 0.7547, 0.0075, 0.3473], ["In", 0.5045, 0.7477, 0.3474], ["In", 0.7547, 0.5064, 0.3474], ["As", 0.125, 0.125, 0.3035], ["As", 0.375, 0.375, 0.3035], ["As", 0.125, 0.625, 0.3035], ["As", 0.375, 0.875, 0.3035], ["As", 0.625, 0.125, 0.3035], ["As", 0.875, 0.375, 0.3035], ["As", 0.625, 0.625, 0.3035], ["As", 0.875, 0.875, 0.3035], ["In", 0.0, 0.0, 0.2602], ["In", 0.25, 0.25, 0.2602], ["In", 0.0, 0.5, 0.2602], ["In", 0.25, 0.75, 0.2602], ["In", 0.5, 0.0, 0.2602], ["In", 0.75, 0.25, 0.2602], ["In", 0.5, 0.5, 0.2602], ["In", 0.75, 0.75, 0.2602], ["As", 0.125, 0.375, 0.2168], ["As", 0.375, 0.125, 0.2168], ["As", 0.125, 0.875, 0.2168], ["As", 0.375, 0.625, 0.2168], ["As", 0.625, 0.375, 0.2168], ["As", 0.875, 0.125, 0.2168], ["As", 0.625, 0.875, 0.2168], ["As", 0.875, 0.625, 0.2168], ["In", 0.0, 0.25, 0.1735], ["In", 0.25, 0.0, 0.1735], ["In", 0.0, 0.75, 0.1735], ["In", 0.25, 0.5, 0.1735], ["In", 0.5, 0.25, 0.1735], ["In", 0.75, 0.0, 0.1735], ["In", 0.5, 0.75, 0.1735], ["In", 0.75, 0.5, 0.1735], ["As", 0.125, 0.125, 0.1301], ["As", 0.375, 0.375, 0.1301], ["As", 0.125, 0.625, 0.1301], ["As", 0.375, 0.875, 0.1301], ["As", 0.625, 0.125, 0.1301], ["As", 0.875, 0.375, 0.1301], ["As", 0.625, 0.625, 0.1301], ["As", 0.875, 0.875, 0.1301], ["In", 0.0087, 0.9923, 0.0871], ["In", 0.2615, 0.2355, 0.0842], ["In", 0.9945, 0.5013, 0.0857], ["In", 0.2512, 0.7506, 0.0891], ["In", 0.4997, 0.9973, 0.0841], ["In", 0.7578, 0.2435, 0.0869], ["In", 0.5097, 0.4904, 0.0906], ["In", 0.7552, 0.7445, 0.0842], ["As", 0.1334, 0.3744, 0.0462], ["As", 0.3737, 0.1072, 0.033], ["As", 0.1283, 0.8625, 0.0441], ["As", 0.3947, 0.6308, 0.0524], ["As", 0.6234, 0.3652, 0.0483], ["As", 0.894, 0.1248, 0.0448], ["As", 0.6273, 0.87, 0.0419], ["As", 0.865, 0.6097, 0.0367], ["In", 0.9971, 0.2741, 0.0019], ["In", 0.252, 0.9488, 0.9905], ["In", 0.0151, 0.7279, 0.9998], ["In", 0.2606, 0.5162, 0.0143], ["In", 0.5207, 0.2401, 0.9991], ["In", 0.7657, 0.9999, 0.0055], ["In", 0.5073, 0.7278, 0.9994], ["In", 0.7193, 0.4827, 0.9949], ["O", 0.2448, 0.9964, 0.7901], ["Ge", 0.6969, 0.9862, 0.7769], ["O", 0.1933, 0.1452, 0.7391], ["O", 0.7075, 0.7112, 0.5755], ["O", 0.0065, 0.5887, 0.7772], ["O", 0.9457, 0.5983, 0.4801], ["Ge", 0.4223, 0.2377, 0.492], ["O", 0.5224, 0.5366, 0.5543], ["O", 0.6571, 0.6297, 0.882], ["O", 0.3404, 0.8914, 0.7411], ["Ge", 0.5549, 0.5528, 0.8601], ["O", 0.8929, 0.7884, 0.771], ["O", 0.7275, 0.6463, 0.8011], ["Ge", 0.219, 0.6074, 0.4937], ["Ge", 0.9833, 0.1664, 0.5063], ["Ge", 0.1031, 0.3663, 0.5412], ["O", 0.5596, 0.7809, 0.9462], ["O", 0.4507, 0.9275, 0.6722], ["Ge", 0.0475, 0.6428, 0.9033], ["Ge", 0.3964, 0.8224, 0.7], ["O", 0.3744, 0.8335, 0.9719], ["O", 0.8786, 0.4963, 0.6924], ["Al", 0.3928, 0.9715, 0.7815], ["Ge", 0.8593, 0.8384, 0.9422], ["O", 0.4905, 0.1169, 0.5066], ["Ge", 0.8004, 0.8583, 0.6454], ["Ge", 0.3275, 0.8692, 0.5725], ["O", 0.1122, 0.8972, 0.8707], ["Ge", 0.5612, 0.4199, 0.5287], ["Ge", 0.793, 0.4033, 0.7165], ["O", 0.2211, 0.6307, 0.6137], ["O", 0.8093, 0.5154, 0.6136], ["O", 0.9237, 0.6598, 0.5599], ["Ge", 0.1596, 0.1046, 0.6921], ["Al", 0.2172, 0.6035, 0.9424], ["Ge", 0.0548, 0.9693, 0.9097], ["O", 0.4777, 0.4917, 0.8966], ["O", 0.3769, 0.0028, 0.595], ["O", 0.4415, 0.3431, 0.5247], ["O", 0.6886, 0.3766, 0.6841], ["O", 0.6785, 0.3825, 0.9473], ["O", 0.6676, 0.1117, 0.8944], ["Al", 0.8956, 0.8907, 0.4981], ["Al", 0.1934, 0.8994, 0.7542], ["O", 0.217, 0.2201, 0.6676], ["O", 0.0939, 0.816, 0.645], ["O", 0.1304, 0.7926, 0.7767], ["O", 0.9066, 0.2859, 0.7887], ["Ge", 0.6269, 0.7035, 0.6878], ["Ge", 0.9928, 0.5293, 0.8219], ["O", 0.5249, 0.3609, 0.6327], ["O", 0.5097, 0.2097, 0.8465], ["O", 0.8653, 0.738, 0.6307], ["Ge", 0.4318, 0.3562, 0.7336], ["Ge", 0.4741, 0.4811, 0.9469], ["Ge", 0.3698, 0.0192, 0.6461], ["O", 0.0719, 0.1623, 0.8111], ["O", 0.3907, 0.7442, 0.5597], ["O", 0.4777, 0.6341, 0.828], ["Ge", 0.1961, 0.1377, 0.7889], ["O", 0.895, 0.8601, 0.9897], ["O", 0.1761, 0.3895, 0.499], ["O", 0.3412, 0.5464, 0.9565], ["O", 0.8436, 0.342, 0.991], ["Al", 0.4242, 0.2293, 0.8084], ["O", 0.3958, 0.3187, 0.4509], ["O", 0.1776, 0.4063, 0.5818], ["O", 0.0706, 0.3539, 0.7059], ["O", 0.8173, 0.4295, 0.4507], ["Ge", 0.0174, 0.7225, 0.7608], ["Ge", 0.6989, 0.7094, 0.5259], ["O", 0.0137, 0.6362, 0.8557], ["O", 0.7483, 0.5743, 0.5172], ["Ge", 0.9854, 0.5765, 0.5267], ["O", 0.067, 0.2237, 0.5418], ["O", 0.4741, 0.7759, 0.8861], ["O", 0.664, 0.2187, 0.4776], ["Ge", 0.825, 0.6478, 0.5952], ["O", 0.1063, 0.9438, 0.7163], ["O", 0.1763, 0.5859, 0.4475], ["O", 0.1895, 0.7117, 0.9087], ["O", 0.8211, 0.0598, 0.7763], ["Ge", 0.6504, 0.7486, 0.9079], ["O", 0.4799, 0.1938, 0.5769], ["Al", 0.3081, 0.0104, 0.4878], ["O", 0.6707, 0.8198, 0.6623], ["Ge", 0.7615, 0.7356, 0.765], ["O", 0.9683, 0.2982, 0.8716], ["O", 0.0585, 0.1706, 0.4628], ["Ge", 0.9811, 0.2171, 0.9121], ["Ge", 0.4558, 0.649, 0.5319], ["O", 0.4826, 0.4661, 0.7072], ["Ge", 0.0086, 0.2862, 0.8244], ["O", 0.316, 0.8337, 0.6213], ["O", 0.1234, 0.9522, 0.9524], ["O", 0.1684, 0.9708, 0.4878], ["O", 0.5861, 0.9874, 0.5681], ["O", 0.6741, 0.3445, 0.5449], ["Ge", 0.5244, 0.2188, 0.6239], ["O", 0.3742, 0.9622, 0.5309], ["O", 0.1649, 0.6385, 0.9874], ["O", 0.9318, 0.3217, 0.6425], ["O", 0.4973, 0.239, 0.7126], ["O", 0.9781, 0.4381, 0.5407], ["Ge", 0.2303, 0.8264, 0.88], ["O", 0.2967, 0.1595, 0.4859], ["O", 0.9383, 0.0303, 0.5035], ["O", 0.2813, 0.743, 0.6879], ["Ge", 0.7408, 0.5049, 0.8053], ["O", 0.628, 0.4599, 0.8317], ["O", 0.2857, 0.7631, 0.8404], ["Ge", 0.6343, 0.1459, 0.8479], ["O", 0.9806, 0.7214, 0.9379], ["O", 0.7724, 0.8111, 0.5015], ["Ge", 0.9724, 0.2637, 0.6867], ["Ge", 0.5629, 0.1544, 0.7447], ["Ge", 0.4689, 0.0626, 0.555], ["O", 0.7445, 0.4484, 0.7598], ["O", 0.4577, 0.8764, 0.8095], ["O", 0.0273, 0.5338, 0.6299], ["Ge", 0.7299, 0.5253, 0.4705], ["O", 0.0766, 0.4133, 0.8191], ["O", 0.1298, 0.6013, 0.5321], ["O", 0.4319, 0.146, 0.6519], ["O", 0.7838, 0.9595, 0.61], ["O", 0.0058, 0.8155, 0.5146], ["Ge", 0.5744, 0.4493, 0.6694], ["O", 0.3614, 0.5842, 0.5002], ["Ge", 0.7337, 0.2309, 0.5206], ["O", 0.6063, 0.5877, 0.6582], ["O", 0.8952, 0.8909, 0.448], ["Ge", 0.7946, 0.1989, 0.7881], ["O", 0.2391, 0.0089, 0.6659], ["O", 0.5648, 0.5661, 0.9742], ["Ge", 0.9105, 0.4645, 0.6448], ["O", 0.6707, 0.8739, 0.8838], ["O", 0.9206, 0.9181, 0.9075], ["O", 0.042, 0.1011, 0.8926], ["O", 0.5057, 0.7381, 0.7119], ["O", 0.0609, 0.2626, 0.9493], ["O", 0.5632, 0.7205, 0.5097], ["O", 0.2275, 0.7589, 0.4895], ["O", 0.4498, 0.1083, 0.776], ["O", 0.7598, 0.1265, 0.5536], ["O", 0.6707, 0.2321, 0.7639], ["O", 0.2858, 0.215, 0.8144], ["Ge", 0.2067, 0.3462, 0.6901], ["O", 0.7454, 0.9522, 0.9496], ["O", 0.2378, 0.4494, 0.6576], ["Ge", 0.4395, 0.8647, 0.927], ["O", 0.653, 0.1514, 0.6261], ["O", 0.3175, 0.9144, 0.9042], ["O", 0.1879, 0.8661, 0.5608], ["O", 0.8968, 0.9064, 0.6788], ["O", 0.7715, 0.7281, 0.9342], ["O", 0.4614, 0.341, 0.7809], ["O", 0.6292, 0.0289, 0.8182], ["O", 0.5937, 0.4599, 0.4802], ["O", 0.512, 0.9893, 0.9304], ["O", 0.7521, 0.2176, 0.8352], ["O", 0.8478, 0.1926, 0.9299], ["O", 0.685, 0.6331, 0.4432], ["O", 0.6179, 0.0255, 0.736], ["O", 0.867, 0.2509, 0.5011], ["O", 0.022, 0.724, 0.7109], ["Ge", 0.1392, 0.8534, 0.5148], ["Ge", 0.163, 0.5004, 0.6194], ["Ge", 0.2197, 0.7482, 0.6421], ["O", 0.7294, 0.6745, 0.7212], ["O", 0.3637, 0.9287, 0.4507], ["Ge", 0.4298, 0.7661, 0.8383], ["Ge", 0.6485, 0.9858, 0.9146], ["O", 0.1106, 0.5271, 0.9211], ["O", 0.8579, 0.2736, 0.7168], ["O", 0.0181, 0.1284, 0.6832], ["O", 0.2901, 0.3632, 0.7295], ["Ge", 0.7576, 0.2675, 0.9584], ["O", 0.6721, 0.1664, 0.9803], ["Ge", 0.0271, 0.8501, 0.6873], ["O", 0.8605, 0.4811, 0.8309], ["O", 0.679, 0.8479, 0.7732], ["O", 0.4423, 0.3552, 0.9661], ["Ge", 0.6944, 0.0569, 0.5913]]}, "structure_after_r2scan": {"lattice_angstrom": [[12.219, 0.0, 0.0], [0.0, 12.219, 0.0], [0.0, 0.0, 35.222]], "sites_fractional": [["In", 0.9974, 0.0166, 0.4296], ["In", 0.1614, 0.2702, 0.4578], ["In", 0.0007, 0.5269, 0.4345], ["In", 0.274, 0.7946, 0.432], ["In", 0.4787, 0.0049, 0.4146], ["In", 0.7466, 0.2717, 0.4389], ["In", 0.4842, 0.4662, 0.4309], ["In", 0.7765, 0.7745, 0.4343], ["As", 0.1105, 0.375, 0.3955], ["As", 0.3551, 0.1554, 0.3898], ["As", 0.1292, 0.8915, 0.3891], ["As", 0.3773, 0.63, 0.3961], ["As", 0.6268, 0.3734, 0.3861], ["As", 0.8615, 0.1393, 0.3917], ["As", 0.6292, 0.8763, 0.3909], ["As", 0.8834, 0.6428, 0.387], ["In", 0.9971, 0.2504, 0.3477], ["In", 0.2603, 0.0112, 0.3457], ["In", 0.0103, 0.7594, 0.3454], ["In", 0.2488, 0.5007, 0.3509], ["In", 0.4983, 0.2478, 0.3455], ["In", 0.7501, 0.0035, 0.3469], ["In", 0.5014, 0.7462, 0.3478], ["In", 0.7557, 0.5072, 0.3479], ["As", 0.125, 0.125, 0.3035], ["As", 0.375, 0.375, 0.3035], ["As", 0.125, 0.625, 0.3035], ["As", 0.375, 0.875, 0.3035], ["As", 0.625, 0.125, 0.3035], ["As", 0.875, 0.375, 0.3035], ["As", 0.625, 0.625, 0.3035], ["As", 0.875, 0.875, 0.3035], ["In", 0.0, 0.0, 0.2602], ["In", 0.25, 0.25, 0.2602], ["In", 0.0, 0.5, 0.2602], ["In", 0.25, 0.75, 0.2602], ["In", 0.5, 0.0, 0.2602], ["In", 0.75, 0.25, 0.2602], ["In", 0.5, 0.5, 0.2602], ["In", 0.75, 0.75, 0.2602], ["As", 0.125, 0.375, 0.2168], ["As", 0.375, 0.125, 0.2168], ["As", 0.125, 0.875, 0.2168], ["As", 0.375, 0.625, 0.2168], ["As", 0.625, 0.375, 0.2168], ["As", 0.875, 0.125, 0.2168], ["As", 0.625, 0.875, 0.2168], ["As", 0.875, 0.625, 0.2168], ["In", 0.0, 0.25, 0.1735], ["In", 0.25, 0.0, 0.1735], ["In", 0.0, 0.75, 0.1735], ["In", 0.25, 0.5, 0.1735], ["In", 0.5, 0.25, 0.1735], ["In", 0.75, 0.0, 0.1735], ["In", 0.5, 0.75, 0.1735], ["In", 0.75, 0.5, 0.1735], ["As", 0.125, 0.125, 0.1301], ["As", 0.375, 0.375, 0.1301], ["As", 0.125, 0.625, 0.1301], ["As", 0.375, 0.875, 0.1301], ["As", 0.625, 0.125, 0.1301], ["As", 0.875, 0.375, 0.1301], ["As", 0.625, 0.625, 0.1301], ["As", 0.875, 0.875, 0.1301], ["In", 0.0038, 0.9964, 0.0869], ["In", 0.2593, 0.2371, 0.0841], ["In", 0.9908, 0.5036, 0.0854], ["In", 0.2472, 0.7546, 0.0892], ["In", 0.4959, 0.9989, 0.0837], ["In", 0.7554, 0.2459, 0.0863], ["In", 0.5067, 0.493, 0.0903], ["In", 0.7524, 0.746, 0.0837], ["As", 0.1264, 0.3728, 0.0462], ["As", 0.3652, 0.1053, 0.0326], ["As", 0.1193, 0.8622, 0.0444], ["As", 0.3877, 0.6316, 0.0525], ["As", 0.616, 0.3642, 0.0476], ["As", 0.8878, 0.1251, 0.0434], ["As", 0.6192, 0.8677, 0.0416], ["As", 0.8565, 0.6069, 0.0362], ["In", 0.9882, 0.2768, 0.0011], ["In", 0.2391, 0.9456, 0.99], ["In", 0.0021, 0.7316, 0.0002], ["In", 0.2484, 0.5205, 0.0159], ["In", 0.5101, 0.2387, 0.999], ["In", 0.7531, 0.0018, 0.0052], ["In", 0.4966, 0.7269, 0.999], ["In", 0.7068, 0.4791, 0.9927], ["O", 0.2149, 0.9939, 0.7919], ["Ge", 0.6639, 0.9818, 0.78], ["O", 0.1663, 0.1349, 0.739], ["O", 0.6948, 0.7185, 0.5755], ["O", 0.9793, 0.5859, 0.778], ["O", 0.9296, 0.6008, 0.4815], ["Ge", 0.4121, 0.2414, 0.4881], ["O", 0.5072, 0.5375, 0.5547], ["O", 0.6363, 0.626, 0.8811], ["O", 0.3093, 0.8917, 0.7419], ["Ge", 0.5306, 0.5513, 0.8601], ["O", 0.8639, 0.7852, 0.7694], ["O", 0.7045, 0.6409, 0.8014], ["Ge", 0.2067, 0.6143, 0.494], ["Ge", 0.9553, 0.1548, 0.5115], ["Ge", 0.0733, 0.3631, 0.5443], ["O", 0.5419, 0.7743, 0.9444], ["O", 0.4178, 0.94, 0.6752], ["Ge", 0.0241, 0.6388, 0.904], ["Ge", 0.3644, 0.8275, 0.6998], ["O", 0.3619, 0.8307, 0.9728], ["O", 0.843, 0.4947, 0.6927], ["Al", 0.3619, 0.969, 0.7825], ["Ge", 0.8409, 0.8373, 0.9427], ["O", 0.4532, 0.1044, 0.5041], ["Ge", 0.7736, 0.8562, 0.6468], ["Ge", 0.3118, 0.8644, 0.574], ["O", 0.0871, 0.8847, 0.873], ["Ge", 0.5463, 0.423, 0.5282], ["Ge", 0.7589, 0.3996, 0.7163], ["O", 0.1958, 0.6269, 0.6159], ["O", 0.7873, 0.5187, 0.613], ["O", 0.9163, 0.6672, 0.5625], ["Ge", 0.1253, 0.0997, 0.6922], ["Al", 0.1928, 0.5916, 0.9427], ["Ge", 0.0371, 0.9641, 0.9114], ["O", 0.4544, 0.4904, 0.8965], ["O", 0.3606, 0.9983, 0.5963], ["O", 0.4293, 0.3419, 0.523], ["O", 0.653, 0.3732, 0.6846], ["O", 0.6674, 0.3729, 0.9461], ["O", 0.6464, 0.1105, 0.8953], ["Al", 0.8863, 0.8929, 0.5006], ["Al", 0.1632, 0.8993, 0.7549], ["O", 0.1775, 0.2188, 0.6685], ["O", 0.0651, 0.8142, 0.6448], ["O", 0.099, 0.7931, 0.7774], ["O", 0.8755, 0.2808, 0.7885], ["Ge", 0.595, 0.7029, 0.6876], ["Ge", 0.9653, 0.5248, 0.8223], ["O", 0.4956, 0.361, 0.6313], ["O", 0.4778, 0.2078, 0.8483], ["O", 0.8417, 0.7376, 0.6327], ["Ge", 0.3997, 0.348, 0.7337], ["Ge", 0.4535, 0.4768, 0.9468], ["Ge", 0.3378, 0.0249, 0.646], ["O", 0.0412, 0.1579, 0.8099], ["O", 0.3817, 0.7406, 0.5643], ["O", 0.4545, 0.631, 0.8273], ["Ge", 0.1671, 0.1349, 0.789], ["O", 0.8765, 0.8589, 0.9901], ["O", 0.1467, 0.38, 0.5022], ["O", 0.3192, 0.5377, 0.9566], ["O", 0.8327, 0.3406, 0.9905], ["Al", 0.3941, 0.2276, 0.8097], ["O", 0.409, 0.3174, 0.4465], ["O", 0.1476, 0.4016, 0.5853], ["O", 0.0365, 0.3497, 0.7089], ["O", 0.8106, 0.427, 0.4544], ["Ge", 0.9893, 0.7192, 0.7609], ["Ge", 0.685, 0.713, 0.5259], ["O", 0.9875, 0.6294, 0.8566], ["O", 0.7369, 0.578, 0.5199], ["Ge", 0.9732, 0.5828, 0.528], ["O", 0.0313, 0.2232, 0.5466], ["O", 0.4506, 0.7725, 0.8849], ["O", 0.6339, 0.2215, 0.4823], ["Ge", 0.81, 0.651, 0.595], ["O", 0.0778, 0.9407, 0.716], ["O", 0.1635, 0.5805, 0.4492], ["O", 0.1699, 0.6976, 0.9076], ["O", 0.7877, 0.0561, 0.7781], ["Ge", 0.6358, 0.7448, 0.9072], ["O", 0.4646, 0.1892, 0.5746], ["Al", 0.3121, 0.0205, 0.4887], ["O", 0.642, 0.8169, 0.6618], ["Ge", 0.7321, 0.7328, 0.7655], ["O", 0.9384, 0.2853, 0.8714], ["O", 0.029, 0.1555, 0.4676], ["Ge", 0.9684, 0.2109, 0.9125], ["Ge", 0.4425, 0.6512, 0.533], ["O", 0.4467, 0.4579, 0.7065], ["Ge", 0.9775, 0.2807, 0.8241], ["O", 0.2914, 0.8311, 0.6229], ["O", 0.1026, 0.942, 0.9545], ["O", 0.1711, 0.9781, 0.4889], ["O", 0.5721, 0.9862, 0.5674], ["O", 0.6581, 0.3519, 0.5474], ["Ge", 0.4938, 0.2186, 0.623], ["O", 0.3623, 0.952, 0.5325], ["O", 0.1478, 0.6356, 0.9877], ["O", 0.9038, 0.3216, 0.6434], ["O", 0.4624, 0.2287, 0.7129], ["O", 0.9555, 0.446, 0.5433], ["Ge", 0.208, 0.817, 0.8808], ["O", 0.2807, 0.1708, 0.4831], ["O", 0.9126, 0.0228, 0.5196], ["O", 0.249, 0.7475, 0.689], ["Ge", 0.7138, 0.4995, 0.8055], ["O", 0.601, 0.4559, 0.8319], ["O", 0.2612, 0.7596, 0.8398], ["Ge", 0.6039, 0.1468, 0.8497], ["O", 0.9646, 0.7263, 0.9376], ["O", 0.7632, 0.8112, 0.5016], ["Ge", 0.9401, 0.2609, 0.6876], ["Ge", 0.5308, 0.1476, 0.7454], ["Ge", 0.4513, 0.0556, 0.5551], ["O", 0.7129, 0.4425, 0.7601], ["O", 0.4311, 0.8739, 0.8089], ["O", 0.0016, 0.5344, 0.6342], ["Ge", 0.7267, 0.528, 0.473], ["O", 0.047, 0.4071, 0.8194], ["O", 0.1181, 0.6023, 0.5325], ["O", 0.388, 0.1579, 0.6486], ["O", 0.7609, 0.9634, 0.6139], ["O", 0.0019, 0.8155, 0.5102], ["Ge", 0.5406, 0.4469, 0.6691], ["O", 0.3481, 0.5879, 0.5015], ["Ge", 0.7095, 0.233, 0.5246], ["O", 0.5725, 0.5855, 0.659], ["O", 0.8817, 0.9062, 0.4507], ["Ge", 0.7615, 0.1963, 0.7881], ["O", 0.2048, 0.01, 0.6634], ["O", 0.5467, 0.56, 0.9734], ["Ge", 0.8821, 0.4646, 0.6456], ["O", 0.6529, 0.8703, 0.8829], ["O", 0.899, 0.9258, 0.9096], ["O", 0.0385, 0.0975, 0.8948], ["O", 0.4735, 0.7417, 0.7105], ["O", 0.0479, 0.269, 0.9476], ["O", 0.5487, 0.7241, 0.5104], ["O", 0.2205, 0.7628, 0.489], ["O", 0.4189, 0.1054, 0.7777], ["O", 0.7379, 0.1387, 0.5605], ["O", 0.6398, 0.2272, 0.7624], ["O", 0.2549, 0.2147, 0.8143], ["Ge", 0.1722, 0.3428, 0.6924], ["O", 0.7218, 0.9454, 0.9502], ["O", 0.207, 0.4472, 0.661], ["Ge", 0.4202, 0.8581, 0.9264], ["O", 0.6162, 0.1432, 0.6303], ["O", 0.2927, 0.9048, 0.9062], ["O", 0.1736, 0.8612, 0.5608], ["O", 0.868, 0.9009, 0.6815], ["O", 0.7565, 0.7247, 0.9332], ["O", 0.4333, 0.3361, 0.7808], ["O", 0.5975, 0.0278, 0.8209], ["O", 0.5875, 0.4651, 0.4811], ["O", 0.4913, 0.9837, 0.9283], ["O", 0.717, 0.2218, 0.8346], ["O", 0.8397, 0.1786, 0.9332], ["O", 0.6825, 0.6351, 0.4452], ["O", 0.5837, 0.0166, 0.7387], ["O", 0.8394, 0.2392, 0.5011], ["O", 0.9982, 0.718, 0.7111], ["Ge", 0.133, 0.8611, 0.5135], ["Ge", 0.1352, 0.4979, 0.6221], ["Ge", 0.1916, 0.7474, 0.6424], ["O", 0.6942, 0.6737, 0.722], ["O", 0.3642, 0.9352, 0.4512], ["Ge", 0.4053, 0.7625, 0.8375], ["Ge", 0.6292, 0.9816, 0.9141], ["O", 0.0787, 0.5211, 0.9236], ["O", 0.8232, 0.27, 0.7165], ["O", 0.9832, 0.1246, 0.6849], ["O", 0.2576, 0.3532, 0.7315], ["Ge", 0.7482, 0.261, 0.9589], ["O", 0.6624, 0.162, 0.9819], ["Ge", 0.9991, 0.8445, 0.6876], ["O", 0.8336, 0.4747, 0.8309], ["O", 0.651, 0.8428, 0.7778], ["O", 0.4291, 0.3483, 0.9649], ["Ge", 0.6704, 0.058, 0.5945]]}, "definitions": "The barrier for holes is the channel's valence edge less the insulator's, and that for electrons is the insulator's conduction edge less the channel's. By our own rule, the glass's valence edge passes over one filled level for every 20 anions, which in oxides usually puts it 0.2 to 0.7 eV under the highest, and with nitrogen can put it further. Its conduction edge passes over up to as many empty levels that are spread over fewer than ten atoms.", "run_times": ["r²SCAN and HSE06 on the channel's crystal in our DFT code (8 atoms): 52 s on 16 vCPUs (AMD EPYC).", "melt, quench and vibrations of the glass with PET-MAD, 6 runs (115 atoms): 907 to 3,920 s each on 4 vCPUs (AMD EPYC, Intel Xeon).", "r²SCAN relaxation of the glass in our DFT code, 6 runs (115 atoms): 128 to 476 s each on 16 vCPUs (AMD EPYC, Intel Xeon).", "levels of the glass in our DFT code, once with HSE06 and twice with dielectric-dependent PBE0, 6 runs (115 atoms): 392 to 1,211 s each on 16 vCPUs (AMD EPYC).", "melt and quench of the insulator on the channel with PET-MAD, 10 runs (271 atoms): 634 to 6,049 s each on 16 vCPUs (AMD EPYC, Intel Xeon).", "r²SCAN relaxation of the stack in our DFT code, 10 runs (271 atoms): 343 to 614 s each on 16 vCPUs (AMD EPYC, Intel Xeon)."]}